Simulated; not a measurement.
{"material": "amorphous Sn₀.₆Al₀.₄O₁.₈ on GaN", "family": "amorphous insulators on GaN and silicon carbide", "design": {"channel": "GaN", "host": "Sn", "guest": "Al", "share": 0.4, "nitrogen": 0}, "what": "one periodic stack of amorphous Sn₀.₆Al₀.₄O₁.₈ and GaN(0001), with two interfaces", "formula": "Al18Ga120Sn27H18N120O90", "method": "Quenched from the melt with the learned potential PET-MAD, and partly relaxed in r²SCAN with the channel's inner planes held. The barriers use this stack's line-up, HSE06 edges for the channel, and dielectric-dependent PBE0 edges for the vibrating glass. The channel is two mirrored halves, whose backs are capped with hydrogen and face each other across a gap.", "check_against_measurements": {"summary": "Barriers for holes were compared with 18 photoemission values from three groups, mostly of simple oxides on GaN. A change of insulator within one group's values was 0.63 eV off, against 1.03 eV for predicting no change, but among the metal oxides alone it was hardly better than predicting no change. Barriers for electrons failed the same check (1.6 eV off, no better than no change), and oxynitrides, the interface's own dipole and the other properties are unchecked.", "properties": {"barrier for holes": {"bar": "missed, with an error in a change of 0.63 eV, where 0.5 was allowed and predicting no change gives 1.03", "least_change_taken_as_resolved": "0.65 eV"}}, "failed": {"barrier for electrons": "an error in a change of 1.63 eV, against a bar of 0.50 and 1.60 for predicting no change"}}, "known_limit": "Against 12 measured cases on GaN and SiC, ten of this method's conduction edges were within about 0.8 eV, as often high as low. MgO's was about 3 eV too low, and that of an oxide of Al and Ti 1.5 eV too high. So a change in the barrier for electrons between insulators was no better than predicting none.", "caveats": ["By our own rule, a cell is partly crystallised if its cations' strongest Bragg peak is over half a perfect crystal's. Glassy ones have 0.15 to 0.4 of it, and some lie between.", "The hybrid's gaps of these glasses can miss those of real films by about 2 eV either way. Silica's is 9.9 eV against a measured 8.9 (Afanas'ev and Stesmans, 2000), and MgO's barriers on GaN are 2.3 eV for holes and 0.1 for electrons, against a measured 1.2 and 2.8 (Supardan and colleagues, 2019)."], "quench_ps": 13.8, "partly_crystallised": false, "strongest_bragg_peak_of_the_cations": 0.261, "barriers_ev": {"electrons": -0.734, "holes": 1.54}, "r2scan_gap_at_one_k_point_ev": 1.913, "largest_force_left_ev_angstrom": 0.125, "structure_from_learned_potential": {"lattice_angstrom": [[9.567, 5.524, 0.0], [-9.567, 5.524, 0.0], [0.0, 0.0, 46.223]], "sites_fractional": [["Ga", 0.9961, 0.5024, 0.6082], ["Ga", 0.1648, 0.8301, 0.6075], ["Ga", 0.0021, 0.9996, 0.6068], ["Ga", 0.167, 0.331, 0.6064], ["Ga", 0.3312, 0.6641, 0.609], ["Ga", 0.3341, 0.1661, 0.6071], ["Ga", 0.5009, 0.4982, 0.6071], ["Ga", 0.6615, 0.8288, 0.6079], ["Ga", 0.4963, 0.9922, 0.6078], ["Ga", 0.6634, 0.3272, 0.6063], ["Ga", 0.8323, 0.6681, 0.6061], ["Ga", 0.8292, 0.1606, 0.605], ["N", 0.1641, 0.6626, 0.5933], ["N", 0.3336, 0.999, 0.594], ["N", 0.1675, 0.1655, 0.5927], ["N", 0.3336, 0.4976, 0.5938], ["N", 0.4967, 0.8292, 0.5929], ["N", 0.499, 0.3313, 0.5927], ["N", 0.6648, 0.6652, 0.5927], ["N", 0.8323, 0.9945, 0.5935], ["N", 0.6623, 0.1603, 0.5926], ["N", 0.8285, 0.4981, 0.5935], ["N", 0.9994, 0.833, 0.5924], ["N", 0.9984, 0.333, 0.5938], ["Ga", 0.1666, 0.666, 0.5515], ["Ga", 0.3335, 0.9998, 0.5515], ["Ga", 0.1669, 0.1665, 0.5508], ["Ga", 0.3337, 0.5003, 0.5515], ["Ga", 0.4994, 0.8326, 0.5512], ["Ga", 0.4997, 0.3333, 0.5509], ["Ga", 0.6664, 0.6667, 0.5509], ["Ga", 0.833, 0.9984, 0.5511], ["Ga", 0.6654, 0.1653, 0.5507], ["Ga", 0.833, 0.4999, 0.5511], ["Ga", 0.0003, 0.8334, 0.5508], ["Ga", 0.0002, 0.334, 0.5513], ["N", 0.0, 0.5, 0.537], ["N", 0.1667, 0.8333, 0.537], ["N", 0.0, 0.0, 0.537], ["N", 0.1667, 0.3333, 0.537], ["N", 0.3333, 0.6667, 0.537], ["N", 0.3333, 0.1667, 0.537], ["N", 0.5, 0.5, 0.537], ["N", 0.6667, 0.8333, 0.537], ["N", 0.5, 0.0, 0.537], ["N", 0.6667, 0.3333, 0.537], ["N", 0.8333, 0.6667, 0.537], ["N", 0.8333, 0.1667, 0.537], ["Ga", 0.0, 0.5, 0.4946], ["Ga", 0.1667, 0.8333, 0.4946], ["Ga", 0.0, 0.0, 0.4946], ["Ga", 0.1667, 0.3333, 0.4946], ["Ga", 0.3333, 0.6667, 0.4946], ["Ga", 0.3333, 0.1667, 0.4946], ["Ga", 0.5, 0.5, 0.4946], ["Ga", 0.6667, 0.8333, 0.4946], ["Ga", 0.5, 0.0, 0.4946], ["Ga", 0.6667, 0.3333, 0.4946], ["Ga", 0.8333, 0.6667, 0.4946], ["Ga", 0.8333, 0.1667, 0.4946], ["N", 0.1667, 0.6667, 0.4808], ["N", 0.3333, 1.0, 0.4808], ["N", 0.1667, 0.1667, 0.4808], ["N", 0.3333, 0.5, 0.4808], ["N", 0.5, 0.8333, 0.4808], ["N", 0.5, 0.3333, 0.4808], ["N", 0.6667, 0.6667, 0.4808], ["N", 0.8333, 1.0, 0.4808], ["N", 0.6667, 0.1667, 0.4808], ["N", 0.8333, 0.5, 0.4808], ["N", 0.0, 0.8333, 0.4808], ["N", 1.0, 0.3333, 0.4808], ["Ga", 0.1667, 0.6667, 0.4384], ["Ga", 0.3333, 1.0, 0.4384], ["Ga", 0.1667, 0.1667, 0.4384], ["Ga", 0.3333, 0.5, 0.4384], ["Ga", 0.5, 0.8333, 0.4384], ["Ga", 0.5, 0.3333, 0.4384], ["Ga", 0.6667, 0.6667, 0.4384], ["Ga", 0.8333, 1.0, 0.4384], ["Ga", 0.6667, 0.1667, 0.4384], ["Ga", 0.8333, 0.5, 0.4384], ["Ga", 0.0, 0.8333, 0.4384], ["Ga", 1.0, 0.3333, 0.4384], ["N", 0.0, 0.5, 0.4246], ["N", 0.1667, 0.8333, 0.4246], ["N", 0.0, 0.0, 0.4246], ["N", 0.1667, 0.3333, 0.4246], ["N", 0.3333, 0.6667, 0.4246], ["N", 0.3333, 0.1667, 0.4246], ["N", 0.5, 0.5, 0.4246], ["N", 0.6667, 0.8333, 0.4246], ["N", 0.5, 0.0, 0.4246], ["N", 0.6667, 0.3333, 0.4246], ["N", 0.8333, 0.6667, 0.4246], ["N", 0.8333, 0.1667, 0.4246], ["Ga", 0.0, 0.5, 0.3823], ["Ga", 0.1667, 0.8333, 0.3823], ["Ga", 0.0, 0.0, 0.3823], ["Ga", 0.1667, 0.3333, 0.3823], ["Ga", 0.3333, 0.6667, 0.3823], ["Ga", 0.3333, 0.1667, 0.3823], ["Ga", 0.5, 0.5, 0.3823], ["Ga", 0.6667, 0.8333, 0.3823], ["Ga", 0.5, 0.0, 0.3823], ["Ga", 0.6667, 0.3333, 0.3823], ["Ga", 0.8333, 0.6667, 0.3823], ["Ga", 0.8333, 0.1667, 0.3823], ["N", 0.1667, 0.6667, 0.3684], ["N", 0.3333, 1.0, 0.3684], ["N", 0.1667, 0.1667, 0.3684], ["N", 0.3333, 0.5, 0.3684], ["N", 0.5, 0.8333, 0.3684], ["N", 0.5, 0.3333, 0.3684], ["N", 0.6667, 0.6667, 0.3684], ["N", 0.8333, 1.0, 0.3684], ["N", 0.6667, 0.1667, 0.3684], ["N", 0.8333, 0.5, 0.3684], ["N", 0.0, 0.8333, 0.3684], ["N", 1.0, 0.3333, 0.3684], ["H", 0.3333, 1.0, 0.3463], ["H", 0.1667, 0.1667, 0.3463], ["H", 0.3333, 0.5, 0.3463], ["H", 0.5, 0.8333, 0.3463], ["H", 0.6667, 0.6667, 0.3463], ["H", 0.6667, 0.1667, 0.3463], ["H", 0.8333, 0.5, 0.3463], ["H", 0.0, 0.8333, 0.3463], ["H", 1.0, 0.3333, 0.3463], ["Ga", 0.0068, 0.4955, 0.9986], ["Ga", 0.1708, 0.8363, 0.9979], ["Ga", 0.999, 0.9932, 0.9997], ["Ga", 0.1726, 0.3296, 0.0006], ["Ga", 0.3354, 0.6654, 0.0018], ["Ga", 0.3405, 0.1646, 0.0022], ["Ga", 0.5048, 0.4994, 0.9994], ["Ga", 0.6696, 0.8383, 0.997], ["Ga", 0.5011, 0.9955, 0.0003], ["Ga", 0.6713, 0.3328, 0.0003], ["Ga", 0.8397, 0.6671, 0.9993], ["Ga", 0.8374, 0.1631, 0.0019], ["N", 0.1668, 0.6661, 0.0129], ["N", 0.3368, 0.9972, 0.0148], ["N", 0.1687, 0.1612, 0.0133], ["N", 0.3379, 0.4985, 0.0142], ["N", 0.5027, 0.8307, 0.0143], ["N", 0.5065, 0.3352, 0.0148], ["N", 0.6712, 0.6702, 0.0119], ["N", 0.834, 0.9962, 0.0146], ["N", 0.6672, 0.1641, 0.0139], ["N", 0.8412, 0.5006, 0.0134], ["N", 0.0031, 0.8305, 0.014], ["N", 0.0065, 0.3313, 0.0144], ["Ga", 0.166, 0.6669, 0.0555], ["Ga", 0.3335, 0.9988, 0.0563], ["Ga", 0.1663, 0.1655, 0.0559], ["Ga", 0.3343, 0.4998, 0.0562], ["Ga", 0.5012, 0.8334, 0.0561], ["Ga", 0.5014, 0.3341, 0.0564], ["Ga", 0.6675, 0.668, 0.0549], ["Ga", 0.8328, 0.9986, 0.0561], ["Ga", 0.6661, 0.1662, 0.056], ["Ga", 0.8349, 0.5005, 0.0556], ["Ga", 0.0006, 0.8329, 0.0558], ["Ga", 0.001, 0.3336, 0.0563], ["N", 0.0, 0.5, 0.07], ["N", 0.1667, 0.8333, 0.07], ["N", 0.0, 0.0, 0.07], ["N", 0.1667, 0.3333, 0.07], ["N", 0.3333, 0.6667, 0.07], ["N", 0.3333, 0.1667, 0.07], ["N", 0.5, 0.5, 0.07], ["N", 0.6667, 0.8333, 0.07], ["N", 0.5, 0.0, 0.07], ["N", 0.6667, 0.3333, 0.07], ["N", 0.8333, 0.6667, 0.07], ["N", 0.8333, 0.1667, 0.07], ["Ga", 0.0, 0.5, 0.1124], ["Ga", 0.1667, 0.8333, 0.1124], ["Ga", 0.0, 0.0, 0.1124], ["Ga", 0.1667, 0.3333, 0.1124], ["Ga", 0.3333, 0.6667, 0.1124], ["Ga", 0.3333, 0.1667, 0.1124], ["Ga", 0.5, 0.5, 0.1124], ["Ga", 0.6667, 0.8333, 0.1124], ["Ga", 0.5, 0.0, 0.1124], ["Ga", 0.6667, 0.3333, 0.1124], ["Ga", 0.8333, 0.6667, 0.1124], ["Ga", 0.8333, 0.1667, 0.1124], ["N", 0.1667, 0.6667, 0.1262], ["N", 0.3333, 1.0, 0.1262], ["N", 0.1667, 0.1667, 0.1262], ["N", 0.3333, 0.5, 0.1262], ["N", 0.5, 0.8333, 0.1262], ["N", 0.5, 0.3333, 0.1262], ["N", 0.6667, 0.6667, 0.1262], ["N", 0.8333, 1.0, 0.1262], ["N", 0.6667, 0.1667, 0.1262], ["N", 0.8333, 0.5, 0.1262], ["N", 0.0, 0.8333, 0.1262], ["N", 1.0, 0.3333, 0.1262], ["Ga", 0.1667, 0.6667, 0.1686], ["Ga", 0.3333, 1.0, 0.1686], ["Ga", 0.1667, 0.1667, 0.1686], ["Ga", 0.3333, 0.5, 0.1686], ["Ga", 0.5, 0.8333, 0.1686], ["Ga", 0.5, 0.3333, 0.1686], ["Ga", 0.6667, 0.6667, 0.1686], ["Ga", 0.8333, 1.0, 0.1686], ["Ga", 0.6667, 0.1667, 0.1686], ["Ga", 0.8333, 0.5, 0.1686], ["Ga", 0.0, 0.8333, 0.1686], ["Ga", 1.0, 0.3333, 0.1686], ["N", 0.0, 0.5, 0.1824], ["N", 0.1667, 0.8333, 0.1824], ["N", 0.0, 0.0, 0.1824], ["N", 0.1667, 0.3333, 0.1824], ["N", 0.3333, 0.6667, 0.1824], ["N", 0.3333, 0.1667, 0.1824], ["N", 0.5, 0.5, 0.1824], ["N", 0.6667, 0.8333, 0.1824], ["N", 0.5, 0.0, 0.1824], ["N", 0.6667, 0.3333, 0.1824], ["N", 0.8333, 0.6667, 0.1824], ["N", 0.8333, 0.1667, 0.1824], ["Ga", 0.0, 0.5, 0.2248], ["Ga", 0.1667, 0.8333, 0.2248], ["Ga", 0.0, 0.0, 0.2248], ["Ga", 0.1667, 0.3333, 0.2248], ["Ga", 0.3333, 0.6667, 0.2248], ["Ga", 0.3333, 0.1667, 0.2248], ["Ga", 0.5, 0.5, 0.2248], ["Ga", 0.6667, 0.8333, 0.2248], ["Ga", 0.5, 0.0, 0.2248], ["Ga", 0.6667, 0.3333, 0.2248], ["Ga", 0.8333, 0.6667, 0.2248], ["Ga", 0.8333, 0.1667, 0.2248], ["N", 0.1667, 0.6667, 0.2386], ["N", 0.3333, 1.0, 0.2386], ["N", 0.1667, 0.1667, 0.2386], ["N", 0.3333, 0.5, 0.2386], ["N", 0.5, 0.8333, 0.2386], ["N", 0.5, 0.3333, 0.2386], ["N", 0.6667, 0.6667, 0.2386], ["N", 0.8333, 1.0, 0.2386], ["N", 0.6667, 0.1667, 0.2386], ["N", 0.8333, 0.5, 0.2386], ["N", 0.0, 0.8333, 0.2386], ["N", 1.0, 0.3333, 0.2386], ["H", 0.3333, 1.0, 0.2607], ["H", 0.1667, 0.1667, 0.2607], ["H", 0.3333, 0.5, 0.2607], ["H", 0.5, 0.8333, 0.2607], ["H", 0.6667, 0.6667, 0.2607], ["H", 0.6667, 0.1667, 0.2607], ["H", 0.8333, 0.5, 0.2607], ["H", 0.0, 0.8333, 0.2607], ["H", 1.0, 0.3333, 0.2607], ["O", 0.5615, 0.0658, 0.8559], ["Sn", 0.2072, 0.4911, 0.9366], ["Sn", 0.1783, 0.1638, 0.6733], ["O", 0.0317, 0.8219, 0.9004], ["O", 0.0104, 0.7008, 0.6997], ["O", 0.3317, 0.6623, 0.9617], ["O", 0.2428, 0.0952, 0.9162], ["O", 0.508, 0.1044, 0.9061], ["O", 0.3285, 0.8419, 0.8164], ["O", 0.8612, 0.4661, 0.7378], ["O", 0.8753, 0.0079, 0.9106], ["O", 0.9542, 0.4696, 0.6473], ["Sn", 0.0958, 0.4012, 0.8254], ["O", 0.5186, 0.1799, 0.6975], ["Sn", 0.8362, 0.9995, 0.7083], ["O", 0.844, 0.6658, 0.9584], ["O", 0.8976, 0.5055, 0.7899], ["Sn", 0.3125, 0.3848, 0.8637], ["O", 0.5319, 0.3643, 0.9117], ["Sn", 0.1888, 0.11, 0.8218], ["Al", 0.2692, 0.6316, 0.7591], ["O", 0.5013, 0.9684, 0.6482], ["O", 0.132, 0.5505, 0.9037], ["Sn", 0.8875, 0.4936, 0.6947], ["O", 0.7274, 0.7882, 0.857], ["Sn", 0.9326, 0.116, 0.873], ["O", 0.2674, 0.3739, 0.9074], ["Al", 0.8438, 0.3277, 0.9439], ["Sn", 0.014, 0.8358, 0.669], ["Sn", 0.9831, 0.5922, 0.8839], ["O", 0.3044, 0.9863, 0.8668], ["Sn", 0.654, 0.6261, 0.7828], ["Sn", 0.3438, 0.0044, 0.9371], ["O", 0.4045, 0.6505, 0.9123], ["O", 0.9738, 0.2727, 0.7937], ["Al", 0.6821, 0.6086, 0.8506], ["O", 0.5347, 0.4957, 0.6466], ["O", 0.3598, 0.0053, 0.7492], ["O", 0.7308, 0.2497, 0.8098], ["O", 0.1585, 0.2543, 0.744], ["O", 0.5608, 0.6938, 0.8153], ["Sn", 0.2019, 0.8485, 0.7246], ["O", 0.3455, 0.3235, 0.6956], ["O", 0.8387, 0.6953, 0.646], ["O", 0.0299, 0.0088, 0.6471], ["O", 0.3397, 0.1939, 0.6473], ["O", 0.4518, 0.7931, 0.8645], ["O", 0.135, 0.6639, 0.7489], ["Al", 0.4733, 0.9502, 0.8856], ["O", 0.8349, 0.5982, 0.8588], ["O", 0.6981, 0.5004, 0.6892], ["O", 0.4099, 0.1124, 0.8114], ["Al", 0.7541, 0.0358, 0.9344], ["O", 0.4189, 0.7845, 0.7722], ["O", 0.6586, 0.9847, 0.6962], ["Sn", 0.7898, 0.4357, 0.8289], ["Al", 0.0086, 0.166, 0.7673], ["O", 0.7716, 0.1981, 0.917], ["O", 0.9254, 0.2437, 0.7423], ["Sn", 0.9112, 0.8414, 0.9308], ["O", 0.3408, 0.8364, 0.9122], ["O", 0.0573, 0.0608, 0.7881], ["O", 0.7153, 0.3593, 0.9611], ["Sn", 0.3654, 0.3934, 0.7387], ["O", 0.6166, 0.9643, 0.8085], ["Al", 0.4647, 0.1602, 0.8488], ["O", 0.2775, 0.5511, 0.8511], ["Al", 0.1629, 0.9933, 0.8854], ["O", 0.6357, 0.8034, 0.647], ["O", 0.2569, 0.5034, 0.7345], ["O", 0.5148, 0.4802, 0.9598], ["O", 0.3833, 0.1755, 0.9633], ["O", 0.2194, 0.5521, 0.7956], ["O", 0.144, 0.3052, 0.6467], ["O", 0.3243, 0.6521, 0.6476], ["Al", 0.9556, 0.6316, 0.7586], ["O", 0.839, 0.4663, 0.9131], ["O", 0.9731, 0.4696, 0.8459], ["O", 0.1554, 0.9894, 0.6969], ["Al", 0.7146, 0.8697, 0.8219], ["Sn", 0.4634, 0.986, 0.7854], ["Al", 0.4961, 0.1711, 0.7359], ["Sn", 0.6429, 0.1309, 0.6709], ["O", 0.8067, 0.2854, 0.6902], ["O", 0.6249, 0.2773, 0.6451], ["O", 0.6372, 0.3155, 0.8597], ["O", 0.0598, 0.834, 0.7553], ["O", 0.091, 0.3064, 0.8645], ["O", 0.1532, 0.8203, 0.6459], ["Sn", 0.8236, 0.3113, 0.7686], ["Sn", 0.6719, 0.6698, 0.6716], ["O", 0.2144, 0.3408, 0.9607], ["O", 0.9545, 0.9744, 0.9616], ["O", 0.6621, 0.5169, 0.8171], ["O", 0.1715, 0.8723, 0.9596], ["O", 0.4722, 0.9595, 0.9607], ["Sn", 0.5861, 0.7353, 0.8895], ["Sn", 0.5145, 0.3342, 0.6722], ["O", 0.4806, 0.3108, 0.7472], ["O", 0.8449, 0.8378, 0.692], ["O", 0.1648, 0.7166, 0.8639], ["O", 0.5182, 0.5414, 0.8686], ["Al", 0.9428, 0.8836, 0.7703], ["Al", 0.6793, 0.2197, 0.8873], ["Sn", 0.6875, 0.5025, 0.9351], ["O", 0.8323, 0.0384, 0.8353], ["O", 0.817, 0.1509, 0.645], ["Al", 0.4645, 0.8101, 0.9397], ["O", 0.3471, 0.8248, 0.7042], ["O", 0.0135, 0.1794, 0.6941], ["O", 0.6235, 0.1563, 0.7578], ["Al", 0.09, 0.355, 0.7244], ["O", 0.6032, 0.9167, 0.9086], ["O", 0.0181, 0.4533, 0.9584], ["Al", 0.2157, 0.8562, 0.8397], ["Sn", 0.9818, 0.3163, 0.6643], ["O", 0.5318, 0.6766, 0.6976], ["O", 0.1093, 0.9037, 0.8229], ["O", 0.8031, 0.8242, 0.7967], ["Al", 0.7148, 0.1115, 0.8332], ["O", 0.812, 0.2076, 0.8653], ["O", 0.3486, 0.2279, 0.8549], ["O", 0.8173, 0.6779, 0.7582], ["O", 0.0614, 0.4505, 0.6973], ["O", 0.8927, 0.9925, 0.7483], ["Al", 0.2855, 0.6743, 0.8837], ["Sn", 0.3591, 0.302, 0.9349], ["Sn", 0.4575, 0.7853, 0.6755], ["O", 0.6469, 0.8668, 0.9576], ["O", 0.8335, 0.1694, 0.9629], ["Sn", 0.389, 0.7019, 0.8172], ["O", 0.4756, 0.5543, 0.7642], ["O", 0.0759, 0.0565, 0.8635], ["O", 0.7193, 0.6934, 0.914], ["O", 0.2332, 0.3169, 0.8202]]}, "structure_after_r2scan": {"lattice_angstrom": [[9.567, 5.524, 0.0], [-9.567, 5.524, 0.0], [0.0, 0.0, 46.223]], "sites_fractional": [["Ga", 0.9939, 0.5033, 0.6078], ["Ga", 0.1631, 0.8316, 0.6074], ["Ga", 0.0004, 0.001, 0.6064], ["Ga", 0.1647, 0.3327, 0.6063], ["Ga", 0.3295, 0.6656, 0.6089], ["Ga", 0.3318, 0.1675, 0.607], ["Ga", 0.4993, 0.4997, 0.6066], ["Ga", 0.6594, 0.8302, 0.6077], ["Ga", 0.4946, 0.9936, 0.6077], ["Ga", 0.6613, 0.3284, 0.6061], ["Ga", 0.8304, 0.6697, 0.606], ["Ga", 0.8271, 0.1618, 0.6052], ["N", 0.1625, 0.6641, 0.5935], ["N", 0.332, 0.0006, 0.5941], ["N", 0.1658, 0.1672, 0.5928], ["N", 0.3316, 0.4989, 0.5939], ["N", 0.4951, 0.8308, 0.5929], ["N", 0.4972, 0.3325, 0.5927], ["N", 0.6632, 0.6668, 0.5927], ["N", 0.8305, 0.9962, 0.5936], ["N", 0.6607, 0.1615, 0.5927], ["N", 0.8265, 0.4995, 0.5935], ["N", 0.9978, 0.8343, 0.5924], ["N", 0.9962, 0.3338, 0.5938], ["Ga", 0.1665, 0.6663, 0.5514], ["Ga", 0.3335, 0.0, 0.5514], ["Ga", 0.1669, 0.1667, 0.5507], ["Ga", 0.3335, 0.5005, 0.5514], ["Ga", 0.4992, 0.8329, 0.5511], ["Ga", 0.4995, 0.3334, 0.5507], ["Ga", 0.6663, 0.6669, 0.5508], ["Ga", 0.8328, 0.9986, 0.5511], ["Ga", 0.6652, 0.1654, 0.5506], ["Ga", 0.8327, 0.5001, 0.551], ["Ga", 0.0001, 0.8335, 0.5507], ["Ga", 0.9999, 0.3341, 0.5511], ["N", 0.0, 0.5, 0.537], ["N", 0.1667, 0.8333, 0.537], ["N", 0.0, 0.0, 0.537], ["N", 0.1667, 0.3333, 0.537], ["N", 0.3333, 0.6667, 0.537], ["N", 0.3333, 0.1667, 0.537], ["N", 0.5, 0.5, 0.537], ["N", 0.6667, 0.8333, 0.537], ["N", 0.5, 0.0, 0.537], ["N", 0.6667, 0.3333, 0.537], ["N", 0.8333, 0.6667, 0.537], ["N", 0.8333, 0.1667, 0.537], ["Ga", 0.0, 0.5, 0.4946], ["Ga", 0.1667, 0.8333, 0.4946], ["Ga", 0.0, 0.0, 0.4946], ["Ga", 0.1667, 0.3333, 0.4946], ["Ga", 0.3333, 0.6667, 0.4946], ["Ga", 0.3333, 0.1667, 0.4946], ["Ga", 0.5, 0.5, 0.4946], ["Ga", 0.6667, 0.8333, 0.4946], ["Ga", 0.5, 0.0, 0.4946], ["Ga", 0.6667, 0.3333, 0.4946], ["Ga", 0.8333, 0.6667, 0.4946], ["Ga", 0.8333, 0.1667, 0.4946], ["N", 0.1667, 0.6667, 0.4808], ["N", 0.3333, 1.0, 0.4808], ["N", 0.1667, 0.1667, 0.4808], ["N", 0.3333, 0.5, 0.4808], ["N", 0.5, 0.8333, 0.4808], ["N", 0.5, 0.3333, 0.4808], ["N", 0.6667, 0.6667, 0.4808], ["N", 0.8333, 1.0, 0.4808], ["N", 0.6667, 0.1667, 0.4808], ["N", 0.8333, 0.5, 0.4808], ["N", 0.0, 0.8333, 0.4808], ["N", 1.0, 0.3333, 0.4808], ["Ga", 0.1667, 0.6667, 0.4384], ["Ga", 0.3333, 1.0, 0.4384], ["Ga", 0.1667, 0.1667, 0.4384], ["Ga", 0.3333, 0.5, 0.4384], ["Ga", 0.5, 0.8333, 0.4384], ["Ga", 0.5, 0.3333, 0.4384], ["Ga", 0.6667, 0.6667, 0.4384], ["Ga", 0.8333, 1.0, 0.4384], ["Ga", 0.6667, 0.1667, 0.4384], ["Ga", 0.8333, 0.5, 0.4384], ["Ga", 0.0, 0.8333, 0.4384], ["Ga", 1.0, 0.3333, 0.4384], ["N", 0.0, 0.5, 0.4246], ["N", 0.1667, 0.8333, 0.4246], ["N", 0.0, 0.0, 0.4246], ["N", 0.1667, 0.3333, 0.4246], ["N", 0.3333, 0.6667, 0.4246], ["N", 0.3333, 0.1667, 0.4246], ["N", 0.5, 0.5, 0.4246], ["N", 0.6667, 0.8333, 0.4246], ["N", 0.5, 0.0, 0.4246], ["N", 0.6667, 0.3333, 0.4246], ["N", 0.8333, 0.6667, 0.4246], ["N", 0.8333, 0.1667, 0.4246], ["Ga", 0.0, 0.5, 0.3823], ["Ga", 0.1667, 0.8333, 0.3823], ["Ga", 0.0, 0.0, 0.3823], ["Ga", 0.1667, 0.3333, 0.3823], ["Ga", 0.3333, 0.6667, 0.3823], ["Ga", 0.3333, 0.1667, 0.3823], ["Ga", 0.5, 0.5, 0.3823], ["Ga", 0.6667, 0.8333, 0.3823], ["Ga", 0.5, 0.0, 0.3823], ["Ga", 0.6667, 0.3333, 0.3823], ["Ga", 0.8333, 0.6667, 0.3823], ["Ga", 0.8333, 0.1667, 0.3823], ["N", 0.1667, 0.6667, 0.3684], ["N", 0.3333, 1.0, 0.3684], ["N", 0.1667, 0.1667, 0.3684], ["N", 0.3333, 0.5, 0.3684], ["N", 0.5, 0.8333, 0.3684], ["N", 0.5, 0.3333, 0.3684], ["N", 0.6667, 0.6667, 0.3684], ["N", 0.8333, 1.0, 0.3684], ["N", 0.6667, 0.1667, 0.3684], ["N", 0.8333, 0.5, 0.3684], ["N", 0.0, 0.8333, 0.3684], ["N", 1.0, 0.3333, 0.3684], ["H", 0.3333, 1.0, 0.3463], ["H", 0.1667, 0.1667, 0.3463], ["H", 0.3333, 0.5, 0.3463], ["H", 0.5, 0.8333, 0.3463], ["H", 0.6667, 0.6667, 0.3463], ["H", 0.6667, 0.1667, 0.3463], ["H", 0.8333, 0.5, 0.3463], ["H", 0.0, 0.8333, 0.3463], ["H", 1.0, 0.3333, 0.3463], ["Ga", 0.0062, 0.4996, 0.9989], ["Ga", 0.17, 0.8406, 0.9981], ["Ga", 0.999, 0.9983, 0.9997], ["Ga", 0.1721, 0.3339, 0.0006], ["Ga", 0.3351, 0.6694, 0.0018], ["Ga", 0.3404, 0.1695, 0.0024], ["Ga", 0.5043, 0.504, 1.0], ["Ga", 0.6687, 0.8428, 0.9968], ["Ga", 0.5006, 1.0, 0.0004], ["Ga", 0.6706, 0.3372, 0.0005], ["Ga", 0.8389, 0.6716, 0.9995], ["Ga", 0.8363, 0.1672, 0.0016], ["N", 0.1667, 0.6701, 0.0128], ["N", 0.3365, 0.0015, 0.0147], ["N", 0.1688, 0.1658, 0.0132], ["N", 0.3371, 0.5025, 0.0142], ["N", 0.5025, 0.835, 0.0141], ["N", 0.5065, 0.3395, 0.0148], ["N", 0.6709, 0.6746, 0.012], ["N", 0.8336, 0.0002, 0.0142], ["N", 0.6667, 0.1684, 0.0139], ["N", 0.841, 0.5049, 0.0132], ["N", 0.0027, 0.835, 0.0138], ["N", 0.0059, 0.3348, 0.0141], ["Ga", 0.1659, 0.6673, 0.0556], ["Ga", 0.3335, 0.9993, 0.0564], ["Ga", 0.1662, 0.166, 0.056], ["Ga", 0.3341, 0.5002, 0.0563], ["Ga", 0.5013, 0.8338, 0.0561], ["Ga", 0.5014, 0.3345, 0.0566], ["Ga", 0.6676, 0.6687, 0.0551], ["Ga", 0.8327, 0.9991, 0.056], ["Ga", 0.666, 0.1666, 0.0561], ["Ga", 0.835, 0.5011, 0.0557], ["Ga", 0.0006, 0.8333, 0.0558], ["Ga", 0.0009, 0.3338, 0.0563], ["N", 0.0, 0.5, 0.07], ["N", 0.1667, 0.8333, 0.07], ["N", 0.0, 0.0, 0.07], ["N", 0.1667, 0.3333, 0.07], ["N", 0.3333, 0.6667, 0.07], ["N", 0.3333, 0.1667, 0.07], ["N", 0.5, 0.5, 0.07], ["N", 0.6667, 0.8333, 0.07], ["N", 0.5, 0.0, 0.07], ["N", 0.6667, 0.3333, 0.07], ["N", 0.8333, 0.6667, 0.07], ["N", 0.8333, 0.1667, 0.07], ["Ga", 0.0, 0.5, 0.1124], ["Ga", 0.1667, 0.8333, 0.1124], ["Ga", 0.0, 0.0, 0.1124], ["Ga", 0.1667, 0.3333, 0.1124], ["Ga", 0.3333, 0.6667, 0.1124], ["Ga", 0.3333, 0.1667, 0.1124], ["Ga", 0.5, 0.5, 0.1124], ["Ga", 0.6667, 0.8333, 0.1124], ["Ga", 0.5, 0.0, 0.1124], ["Ga", 0.6667, 0.3333, 0.1124], ["Ga", 0.8333, 0.6667, 0.1124], ["Ga", 0.8333, 0.1667, 0.1124], ["N", 0.1667, 0.6667, 0.1262], ["N", 0.3333, 1.0, 0.1262], ["N", 0.1667, 0.1667, 0.1262], ["N", 0.3333, 0.5, 0.1262], ["N", 0.5, 0.8333, 0.1262], ["N", 0.5, 0.3333, 0.1262], ["N", 0.6667, 0.6667, 0.1262], ["N", 0.8333, 1.0, 0.1262], ["N", 0.6667, 0.1667, 0.1262], ["N", 0.8333, 0.5, 0.1262], ["N", 0.0, 0.8333, 0.1262], ["N", 1.0, 0.3333, 0.1262], ["Ga", 0.1667, 0.6667, 0.1686], ["Ga", 0.3333, 1.0, 0.1686], ["Ga", 0.1667, 0.1667, 0.1686], ["Ga", 0.3333, 0.5, 0.1686], ["Ga", 0.5, 0.8333, 0.1686], ["Ga", 0.5, 0.3333, 0.1686], ["Ga", 0.6667, 0.6667, 0.1686], ["Ga", 0.8333, 1.0, 0.1686], ["Ga", 0.6667, 0.1667, 0.1686], ["Ga", 0.8333, 0.5, 0.1686], ["Ga", 0.0, 0.8333, 0.1686], ["Ga", 1.0, 0.3333, 0.1686], ["N", 0.0, 0.5, 0.1824], ["N", 0.1667, 0.8333, 0.1824], ["N", 0.0, 0.0, 0.1824], ["N", 0.1667, 0.3333, 0.1824], ["N", 0.3333, 0.6667, 0.1824], ["N", 0.3333, 0.1667, 0.1824], ["N", 0.5, 0.5, 0.1824], ["N", 0.6667, 0.8333, 0.1824], ["N", 0.5, 0.0, 0.1824], ["N", 0.6667, 0.3333, 0.1824], ["N", 0.8333, 0.6667, 0.1824], ["N", 0.8333, 0.1667, 0.1824], ["Ga", 0.0, 0.5, 0.2248], ["Ga", 0.1667, 0.8333, 0.2248], ["Ga", 0.0, 0.0, 0.2248], ["Ga", 0.1667, 0.3333, 0.2248], ["Ga", 0.3333, 0.6667, 0.2248], ["Ga", 0.3333, 0.1667, 0.2248], ["Ga", 0.5, 0.5, 0.2248], ["Ga", 0.6667, 0.8333, 0.2248], ["Ga", 0.5, 0.0, 0.2248], ["Ga", 0.6667, 0.3333, 0.2248], ["Ga", 0.8333, 0.6667, 0.2248], ["Ga", 0.8333, 0.1667, 0.2248], ["N", 0.1667, 0.6667, 0.2386], ["N", 0.3333, 1.0, 0.2386], ["N", 0.1667, 0.1667, 0.2386], ["N", 0.3333, 0.5, 0.2386], ["N", 0.5, 0.8333, 0.2386], ["N", 0.5, 0.3333, 0.2386], ["N", 0.6667, 0.6667, 0.2386], ["N", 0.8333, 1.0, 0.2386], ["N", 0.6667, 0.1667, 0.2386], ["N", 0.8333, 0.5, 0.2386], ["N", 0.0, 0.8333, 0.2386], ["N", 1.0, 0.3333, 0.2386], ["H", 0.3333, 1.0, 0.2607], ["H", 0.1667, 0.1667, 0.2607], ["H", 0.3333, 0.5, 0.2607], ["H", 0.5, 0.8333, 0.2607], ["H", 0.6667, 0.6667, 0.2607], ["H", 0.6667, 0.1667, 0.2607], ["H", 0.8333, 0.5, 0.2607], ["H", 0.0, 0.8333, 0.2607], ["H", 1.0, 0.3333, 0.2607], ["O", 0.557, 0.0791, 0.8558], ["Sn", 0.2052, 0.5018, 0.9364], ["Sn", 0.1733, 0.1694, 0.6731], ["O", 0.0279, 0.8358, 0.9005], ["O", 0.007, 0.7076, 0.6993], ["O", 0.3311, 0.6714, 0.9616], ["O", 0.2408, 0.1072, 0.9165], ["O", 0.5052, 0.1163, 0.9061], ["O", 0.3227, 0.8559, 0.8163], ["O", 0.8584, 0.4777, 0.7377], ["O", 0.8712, 0.0201, 0.9103], ["O", 0.951, 0.4729, 0.6471], ["Sn", 0.0935, 0.4159, 0.8255], ["O", 0.5139, 0.1866, 0.6973], ["Sn", 0.8321, 0.0042, 0.708], ["O", 0.839, 0.6781, 0.9583], ["O", 0.8945, 0.519, 0.7899], ["Sn", 0.3093, 0.3981, 0.8636], ["O", 0.5287, 0.3766, 0.9116], ["Sn", 0.188, 0.1242, 0.8217], ["Al", 0.2675, 0.6478, 0.7592], ["O", 0.4988, 0.9734, 0.6485], ["O", 0.129, 0.5617, 0.9037], ["Sn", 0.8833, 0.5003, 0.6943], ["O", 0.7229, 0.8021, 0.8567], ["Sn", 0.9287, 0.1285, 0.8725], ["O", 0.2662, 0.3867, 0.9073], ["Al", 0.8409, 0.3388, 0.9439], ["Sn", 0.0101, 0.8413, 0.6687], ["Sn", 0.9804, 0.6064, 0.8842], ["O", 0.3005, 0.9989, 0.8669], ["Sn", 0.6507, 0.6404, 0.7828], ["Sn", 0.3415, 0.0145, 0.9374], ["O", 0.4017, 0.6633, 0.9119], ["O", 0.9717, 0.286, 0.7939], ["Al", 0.6797, 0.6227, 0.8508], ["O", 0.5309, 0.5007, 0.6464], ["O", 0.3561, 0.0178, 0.7489], ["O", 0.7272, 0.264, 0.8097], ["O", 0.1574, 0.2712, 0.7437], ["O", 0.5564, 0.7087, 0.8147], ["Sn", 0.1983, 0.8588, 0.7242], ["O", 0.3407, 0.3319, 0.6951], ["O", 0.8351, 0.7005, 0.6459], ["O", 0.027, 0.0131, 0.6469], ["O", 0.335, 0.1997, 0.6472], ["O", 0.4469, 0.807, 0.8642], ["O", 0.1307, 0.6762, 0.7492], ["Al", 0.4663, 0.9628, 0.8852], ["O", 0.8316, 0.6117, 0.8591], ["O", 0.6924, 0.5055, 0.6892], ["O", 0.404, 0.1269, 0.8114], ["Al", 0.7495, 0.048, 0.9338], ["O", 0.4157, 0.8004, 0.7722], ["O", 0.6543, 0.9908, 0.6968], ["Sn", 0.7875, 0.4503, 0.8289], ["Al", 0.0076, 0.1807, 0.7671], ["O", 0.7708, 0.2123, 0.9165], ["O", 0.9241, 0.2591, 0.7428], ["Sn", 0.9053, 0.8535, 0.9306], ["O", 0.3371, 0.8483, 0.9121], ["O", 0.0569, 0.0759, 0.7878], ["O", 0.7129, 0.3702, 0.9611], ["Sn", 0.3642, 0.4105, 0.7373], ["O", 0.6119, 0.9786, 0.8084], ["Al", 0.4616, 0.1748, 0.8488], ["O", 0.2747, 0.5651, 0.8512], ["Al", 0.1594, 0.0074, 0.8857], ["O", 0.6323, 0.8075, 0.647], ["O", 0.2558, 0.5213, 0.7345], ["O", 0.5121, 0.4891, 0.9601], ["O", 0.382, 0.1851, 0.9633], ["O", 0.2172, 0.5675, 0.7956], ["O", 0.139, 0.3091, 0.6467], ["O", 0.3209, 0.6581, 0.6476], ["Al", 0.9518, 0.6445, 0.7583], ["O", 0.8381, 0.4828, 0.9135], ["O", 0.9699, 0.4835, 0.8461], ["O", 0.1529, 0.9959, 0.6965], ["Al", 0.7104, 0.8836, 0.8214], ["Sn", 0.4582, 0.9998, 0.7853], ["Al", 0.4923, 0.1836, 0.7357], ["Sn", 0.6392, 0.1371, 0.671], ["O", 0.8024, 0.2915, 0.6907], ["O", 0.6214, 0.2824, 0.6452], ["O", 0.6344, 0.3285, 0.8597], ["O", 0.0557, 0.8472, 0.7545], ["O", 0.0869, 0.3192, 0.8644], ["O", 0.1503, 0.8276, 0.6459], ["Sn", 0.8203, 0.3245, 0.7688], ["Sn", 0.6675, 0.6743, 0.6714], ["O", 0.2124, 0.3506, 0.9605], ["O", 0.9626, 0.9885, 0.9612], ["O", 0.6603, 0.5324, 0.8172], ["O", 0.1725, 0.8784, 0.9597], ["O", 0.4724, 0.9697, 0.9604], ["Sn", 0.5827, 0.7485, 0.8893], ["Sn", 0.5092, 0.3393, 0.6717], ["O", 0.4763, 0.3243, 0.7461], ["O", 0.84, 0.8423, 0.6921], ["O", 0.1611, 0.7301, 0.8642], ["O", 0.5147, 0.5557, 0.8683], ["Al", 0.9413, 0.8982, 0.7703], ["Al", 0.6754, 0.2303, 0.8871], ["Sn", 0.6839, 0.514, 0.9353], ["O", 0.8276, 0.0511, 0.835], ["O", 0.8123, 0.1562, 0.6454], ["Al", 0.4629, 0.8211, 0.9396], ["O", 0.3425, 0.8285, 0.705], ["O", 0.006, 0.1802, 0.6937], ["O", 0.6192, 0.1708, 0.758], ["Al", 0.0885, 0.3737, 0.7255], ["O", 0.5993, 0.9291, 0.9084], ["O", 0.0163, 0.4605, 0.9582], ["Al", 0.2104, 0.8692, 0.8399], ["Sn", 0.9774, 0.3204, 0.6646], ["O", 0.5251, 0.6781, 0.6974], ["O", 0.1048, 0.9174, 0.8229], ["O", 0.7997, 0.8392, 0.7962], ["Al", 0.7109, 0.1252, 0.8329], ["O", 0.8079, 0.2197, 0.8649], ["O", 0.3455, 0.2409, 0.8554], ["O", 0.814, 0.69, 0.7585], ["O", 0.0585, 0.4588, 0.6969], ["O", 0.8913, 0.0064, 0.7481], ["Al", 0.2819, 0.6874, 0.8838], ["Sn", 0.3566, 0.3128, 0.9352], ["Sn", 0.4531, 0.7906, 0.6756], ["O", 0.6466, 0.8756, 0.9572], ["O", 0.8258, 0.1774, 0.9627], ["Sn", 0.3855, 0.7178, 0.8175], ["O", 0.4743, 0.5683, 0.7636], ["O", 0.0735, 0.0707, 0.8635], ["O", 0.7156, 0.7055, 0.9134], ["O", 0.232, 0.3316, 0.8202]]}, "definitions": "The barrier for holes is the channel's valence edge less the insulator's, and that for electrons is the insulator's conduction edge less the channel's. By our own rule, the glass's valence edge passes over one filled level for every 20 anions, which in oxides usually puts it 0.2 to 0.7 eV under the highest, and with nitrogen can put it further. Its conduction edge passes over up to as many empty levels that are spread over fewer than ten atoms.", "run_times": ["r²SCAN and HSE06 on the channel's crystal (4 atoms): 11 s on 16 vCPUs (Intel Xeon).", "melt, quench and vibrations of the glass with PET-MAD, 6 runs (112 atoms): 1,920 to 2,768 s each on 4 vCPUs (AMD EPYC).", "r²SCAN relaxation of the glass in the DFT code, 6 runs (112 atoms): 139 to 294 s each on 16 vCPUs (AMD EPYC, Intel Xeon).", "levels of the glass in the DFT code, once with HSE06 and twice with dielectric-dependent PBE0, 6 runs (112 atoms): 239 to 422 s each on 16 vCPUs (AMD EPYC, Intel Xeon).", "melt and quench of the insulator on the channel with PET-MAD, 10 runs (303 atoms): 1,075 to 1,761 s each on 16 vCPUs (AMD EPYC).", "r²SCAN relaxation of the stack in the DFT code, 10 runs (393 atoms): 393 to 1,209 s each on 16 vCPUs (Intel Xeon)."]}